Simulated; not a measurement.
{"material": "amorphous SiO₂/largely crystalline HfO₂ with an oxide layer of 50% Ge and 50% La", "family": "dipole layers between amorphous silica and largely crystalline hafnia", "design": {"dopant": "Ge", "codopant": "La", "share": 50}, "added_cations_1e14_per_cm2": {"Ge": 3.63, "La": 3.63}, "method": "Learned potentials made this structure. NEP89 quenched the two films, and PET-MAD relaxed them, and then, with every mass set to 25 u, melted the middle of the stack at 5000 K, held it at 3200 K for 4.5 ps, cooled it to 1400 K in 9 ps and then to 100 K, and relaxed it. r²SCAN at 500 eV (PAW, Γ point, dipole correction) then relaxed it for up to 12 steps, towards 0.12 eV/Å. Atoms tagged 0 stayed where the potentials put them, and those tagged 2 moved as one body. The undoped stacks' and crystalline oxides' values were calculated beforehand in the DFT code, with the same PAW files. A threshold shift is the vacuum step of a blank, which is the same stack with a layer of HfO₂, less this stack's.", "check_against_measurements": "This method missed its check: for six elements, differences between mean shifts were 0.32 V off, where 0.25 was allowed and predicting no change gives 0.44. That supports a large change's direction, and not its size. The other quantities are unchecked. No measured shift was compared for Ge.", "limits": "There is no silicon channel, gate metal or fixed charge, and the layer was put at the interface by hand. The potentials have no explicit long-range electrostatics. PET-MAD's energies favour large dipoles more than r²SCAN's do, so it probably exaggerates differences between layers. The slab's free faces can set its gap. The melt's height is fixed by an assumed volume for each oxide, which the added thickness mostly repeats.", "note": "This is one small glass. Its step scatters from glass to glass by 0.6 to 1.2 V, depending on the layer, so only the mean of many is a prediction. A state's shares are as the DFT code divides it among the atoms, and another division would give other shares.", "zero_of_the_shifts": "The blank only adds HfO₂ to HfO₂, which should shift nothing, yet its vacuum step lies 0.26 ± 0.05 V from that of the stack with no layer, for an unknown cause. So the zero of these shifts is unsure by about that much, and those from the blank were mostly more negative than the measured ones.", "threshold_shift_of_all_cells_V": {"mean": -0.325, "standard_error": 0.071, "cells": 128, "mean_from_the_stack_with_no_layer": -0.06}, "r2SCAN": {"vacuum_step_hafnia_less_silica_eV": -1.23, "slab_gap_eV": 3.923, "highest_filled_state_shares": {"O": 0.91, "Si": 0.02, "Hf": 0.02, "Ge": 0.0, "La": 0.04}, "lowest_empty_state_shares": {"O": 0.53, "Si": 0.01, "Hf": 0.11, "Ge": 0.25, "La": 0.11}, "threshold_shift_V": 0.264, "largest_force_left_eV_per_angstrom": 0.059, "dopants": {"Ge": {"effective_coordination_number": 4.17, "oxygen_bond_angstrom": 1.784, "share_of_its_oxygens_on_Si": 0.33, "share_of_its_oxygens_on_Hf": 0.47}, "La": {"effective_coordination_number": 5.65, "oxygen_bond_angstrom": 2.437, "share_of_its_oxygens_on_Si": 0.47, "share_of_its_oxygens_on_Hf": 0.42}}, "Si_O_Si_bridges": 42, "oxygens_on_one_Si": 12, "O_O_bonds": 0}, "HSE06_on_that_structure": {"vacuum_step_hafnia_less_silica_eV": -1.323, "slab_gap_eV": 5.041}, "structure_from_the_learned_potentials": {"cell_angstrom": [10.5, 10.5, 29.0], "elements": "O Si Si Si O O O Si O O O O O O O Si O O Si Si O O Si O O Si O O Si O Si O Si O Si O O O Si O O O O O Si Si O O O Si O O O O Si O O Si O O O O O Si O Si O Si Si Si O O O O Hf O O O Hf Hf O Hf O Hf Hf O O Hf O O O O Hf O O O O Hf Hf O O O Hf O O Hf O O O O Hf O Hf Hf O O Hf Hf Hf O O O O O O O O O Hf O O Hf Hf Hf Hf O O O O Hf O O O O O Ge Ge La O O Ge O Ge O O O O O O La O O O La O La", "tags": "0001010110010101001110110111000101111000000100001001010101111010110001011212121111122222121211121222222211212221121212112122121111212212112221111111111111111111111111", "positions_angstrom": [[7.743, 0.365, 5.423], [9.655, 6.299, 8.042], [7.18, 1.645, 6.298], [8.248, 6.772, 10.872], [1.966, 5.513, 5.625], [2.601, 3.866, 9.552], [10.245, 7.582, 7.257], [1.758, 8.975, 10.067], [0.669, 10.154, 10.483], [6.762, 8.245, 5.229], [7.498, 1.3, 7.876], [0.474, 2.561, 10.528], [8.402, 5.485, 7.391], [5.53, 9.817, 11.613], [0.429, 5.288, 7.963], [0.561, 0.943, 14.663], [3.124, 0.401, 6.65], [3.268, 7.054, 7.387], [0.58, 6.668, 11.56], [1.58, 3.752, 10.79], [6.965, 5.79, 11.157], [9.973, 4.476, 5.672], [5.319, 6.066, 11.062], [4.524, 4.85, 11.662], [5.882, 6.712, 7.216], [5.784, 3.091, 15.338], [4.867, 7.326, 12.096], [7.377, 10.431, 9.986], [1.796, 0.036, 7.519], [5.55, 1.588, 6.099], [4.544, 6.226, 7.974], [0.945, 7.592, 10.256], [3.195, 3.532, 8.066], [9.042, 6.581, 9.49], [2.642, 1.702, 12.443], [1.434, 1.03, 13.292], [7.164, 2.761, 14.474], [1.057, 1.199, 8.414], [6.973, 10.341, 8.425], [4.412, 6.795, 5.089], [4.245, 4.676, 7.592], [9.366, 8.758, 5.237], [4.045, 2.17, 8.175], [2.317, 3.314, 12.232], [7.913, 9.271, 5.818], [8.308, 4.665, 5.994], [7.144, 5.593, 5.19], [2.264, 9.379, 8.565], [3.118, 10.323, 15.869], [2.872, 6.86, 5.81], [5.365, 10.351, 8.067], [4.835, 6.459, 9.551], [7.734, 9.245, 7.466], [3.089, 8.904, 10.966], [6.051, 6.814, 5.604], [2.597, 1.2, 10.885], [7.751, 3.126, 5.968], [7.143, 9.66, 11.418], [9.476, 6.693, 11.96], [1.201, 7.375, 16.732], [0.882, 5.133, 11.139], [1.903, 3.441, 7.054], [5.138, 4.367, 14.614], [0.908, 4.65, 6.531], [9.166, 6.926, 15.186], [4.302, 8.877, 12.021], [0.64, 10.018, 6.548], [0.274, 8.526, 6.057], [4.538, 0.976, 7.217], [1.142, 1.153, 10.053], [1.712, 7.989, 5.419], [7.523, 8.177, 10.927], [4.13, 7.253, 15.216], [2.175, 5.817, 22.09], [10.14, 2.24, 19.84], [10.148, 2.322, 21.883], [4.21, 8.558, 17.73], [2.176, 9.318, 22.092], [4.747, 2.228, 19.736], [4.583, 5.911, 19.826], [5.985, 5.949, 18.386], [9.898, 5.747, 19.676], [8.871, 7.535, 19.992], [3.641, 9.316, 23.49], [6.306, 0.574, 22.388], [7.421, 2.325, 22.09], [4.893, 5.823, 21.906], [6.306, 7.571, 22.388], [8.827, 3.876, 19.586], [4.936, 0.57, 23.862], [6.519, 3.866, 16.618], [7.752, 4.074, 23.907], [10.161, 9.299, 19.541], [3.108, 5.825, 18.358], [8.987, 8.977, 17.91], [7.418, 9.323, 22.093], [5.931, 0.585, 20.372], [3.641, 2.316, 23.49], [8.898, 2.322, 23.471], [10.19, 7.572, 23.837], [7.75, 0.574, 23.906], [10.147, 5.821, 21.883], [3.64, 5.817, 23.488], [4.893, 9.322, 21.907], [0.848, 7.501, 19.884], [2.32, 0.888, 17.554], [2.493, 7.566, 23.906], [8.803, 0.732, 19.338], [2.493, 4.067, 23.906], [4.937, 7.568, 23.863], [1.061, 0.567, 22.371], [1.435, 5.282, 14.967], [7.133, 4.272, 18.514], [1.061, 4.067, 22.368], [3.651, 0.47, 19.25], [2.493, 0.566, 23.911], [2.177, 4.02, 18.696], [8.898, 5.821, 23.47], [0.042, 5.754, 16.157], [0.977, 2.291, 18.38], [10.192, 4.068, 23.839], [0.811, 4.084, 20.289], [10.189, 0.571, 23.838], [4.937, 4.07, 23.864], [6.156, 7.718, 20.17], [4.894, 2.324, 21.907], [3.493, 2.608, 17.992], [8.177, 1.118, 16.608], [2.291, 7.739, 18.386], [3.589, 7.748, 20.039], [2.176, 2.315, 22.092], [4.892, 9.397, 19.737], [1.061, 7.568, 22.368], [8.897, 9.321, 23.47], [7.48, 7.686, 18.514], [7.42, 5.822, 22.091], [1.236, 1.588, 15.95], [6.041, 4.098, 20.201], [7.751, 7.571, 23.905], [6.306, 4.072, 22.389], [10.146, 9.321, 21.883], [5.685, 9.771, 15.213], [0.62, 0.52, 20.335], [8.479, 5.901, 18.019], [6.73, 7.711, 16.386], [4.318, 0.363, 14.663], [7.43, 0.72, 18.246], [1.903, 8.31, 14.71], [0.535, 5.192, 18.07], [9.141, 4.093, 15.894], [5.06, 8.361, 16.17], [1.549, 7.089, 12.766], [8.59, 2.492, 15.469], [6.47, 2.188, 18.511], [7.88, 9.926, 12.821], [3.998, 1.522, 13.299], [6.502, 9.72, 18.283], [1.374, 9.648, 18.265], [0.156, 9.874, 14.864], [3.322, 5.289, 13.541], [9.612, 1.646, 14.362], [4.963, 1.768, 15.662], [3.715, 9.426, 13.444], [7.247, 5.707, 15.192], [3.574, 4.022, 20.129], [8.354, 9.422, 15.016]]}, "structure_after_r2SCAN": {"cell_angstrom": [10.5, 10.5, 29.0], "elements": "O Si Si Si O O O Si O O O O O O O Si O O Si Si O O Si O O Si O O Si O Si O Si O Si O O O Si O O O O O Si Si O O O Si O O O O Si O O Si O O O O O Si O Si O Si Si Si O O O O Hf O O O Hf Hf O Hf O Hf Hf O O Hf O O O O Hf O O O O Hf Hf O O O Hf O O Hf O O O O Hf O Hf Hf O O Hf Hf Hf O O O O O O O O O Hf O O Hf Hf Hf Hf O O O O Hf O O O O O Ge Ge La O O Ge O Ge O O O O O O La O O O La O La", "tags": "0001010110010101001110110111000101111000000100001001010101111010110001011212121111122222121211121222222211212221121212112122121111212212112221111111111111111111111111", "positions_angstrom": [[7.743, 0.365, 5.423], [9.655, 6.299, 8.042], [7.18, 1.645, 6.298], [8.17, 6.763, 10.825], [1.966, 5.513, 5.625], [2.576, 3.879, 9.531], [10.245, 7.582, 7.257], [1.712, 8.959, 10.041], [0.662, 10.156, 10.488], [6.762, 8.245, 5.229], [7.498, 1.3, 7.876], [0.444, 2.551, 10.498], [8.402, 5.485, 7.391], [5.487, 9.843, 11.393], [0.429, 5.288, 7.963], [0.447, 1.126, 14.406], [3.124, 0.401, 6.65], [3.268, 7.054, 7.387], [0.485, 6.657, 11.504], [1.536, 3.753, 10.749], [6.912, 5.768, 11.19], [9.973, 4.476, 5.672], [5.261, 6.079, 11.052], [4.398, 4.906, 11.621], [5.882, 6.712, 7.216], [5.731, 3.166, 15.092], [4.916, 7.376, 12.065], [7.452, 10.441, 9.952], [1.796, 0.036, 7.519], [5.55, 1.588, 6.099], [4.544, 6.226, 7.974], [0.859, 7.594, 10.213], [3.195, 3.532, 8.066], [8.993, 6.585, 9.463], [2.673, 1.724, 12.333], [1.473, 0.969, 13.14], [7.096, 2.94, 14.155], [1.057, 1.199, 8.414], [6.973, 10.341, 8.425], [4.412, 6.795, 5.089], [4.245, 4.676, 7.592], [9.366, 8.758, 5.237], [4.045, 2.17, 8.175], [2.27, 3.312, 12.173], [7.913, 9.271, 5.818], [8.308, 4.665, 5.994], [7.144, 5.593, 5.19], [2.264, 9.379, 8.565], [3.073, 10.478, 15.656], [2.872, 6.86, 5.81], [5.365, 10.351, 8.067], [4.841, 6.502, 9.535], [7.734, 9.245, 7.466], [3.033, 8.807, 10.935], [6.051, 6.814, 5.604], [2.622, 1.212, 10.781], [7.751, 3.126, 5.968], [7.11, 9.67, 11.346], [9.387, 6.658, 11.914], [1.175, 7.439, 16.274], [0.831, 5.135, 11.093], [1.903, 3.441, 7.054], [4.986, 4.389, 14.4], [0.908, 4.65, 6.531], [9.064, 6.964, 14.871], [4.309, 8.897, 11.906], [0.64, 10.018, 6.548], [0.274, 8.526, 6.057], [4.538, 0.976, 7.217], [1.133, 1.152, 10.037], [1.712, 7.989, 5.419], [7.448, 8.163, 10.869], [3.886, 7.321, 14.94], [2.047, 5.916, 21.739], [10.019, 2.34, 19.495], [10.02, 2.42, 21.532], [4.124, 8.587, 17.42], [2.048, 9.416, 21.742], [4.642, 2.327, 19.392], [4.46, 6.01, 19.487], [5.89, 6.048, 18.097], [9.789, 5.856, 19.361], [8.75, 7.679, 19.675], [3.514, 9.415, 23.139], [6.178, 0.672, 22.037], [7.293, 2.423, 21.74], [4.765, 5.921, 21.555], [6.178, 7.67, 22.037], [8.728, 3.953, 19.251], [4.808, 0.669, 23.512], [6.469, 3.999, 16.306], [7.624, 4.172, 23.556], [10.049, 9.398, 19.169], [3.033, 5.904, 17.991], [8.888, 9.013, 17.513], [7.29, 9.421, 21.742], [5.822, 0.674, 20.012], [3.513, 2.414, 23.139], [8.77, 2.42, 23.12], [10.063, 7.67, 23.486], [7.622, 0.673, 23.555], [10.019, 5.919, 21.532], [3.512, 5.915, 23.137], [4.765, 9.42, 21.556], [0.728, 7.589, 19.529], [2.201, 0.991, 17.283], [2.365, 7.664, 23.555], [8.705, 0.811, 18.947], [2.366, 4.165, 23.555], [4.809, 7.666, 23.512], [0.934, 0.665, 22.02], [1.288, 4.939, 14.849], [7.044, 4.388, 18.185], [0.934, 4.165, 22.017], [3.528, 0.555, 18.94], [2.365, 0.665, 23.56], [2.077, 4.123, 18.352], [8.77, 5.919, 23.119], [-0.038, 5.8, 15.854], [0.864, 2.415, 18.061], [10.064, 4.167, 23.488], [0.701, 4.186, 19.945], [10.061, 0.67, 23.488], [4.809, 4.169, 23.513], [6.03, 7.821, 19.84], [4.766, 2.422, 21.556], [3.396, 2.696, 17.666], [8.104, 1.231, 16.255], [2.168, 7.784, 18.022], [3.449, 7.837, 19.693], [2.048, 2.414, 21.741], [4.768, 9.485, 19.383], [0.933, 7.666, 22.017], [8.769, 9.419, 23.12], [7.363, 7.742, 18.204], [7.292, 5.92, 21.74], [1.15, 1.73, 15.689], [5.921, 4.175, 19.862], [7.624, 7.67, 23.554], [6.178, 4.171, 22.038], [10.019, 9.42, 21.532], [5.634, 9.75, 15.024], [0.507, 0.609, 19.974], [8.393, 5.996, 17.772], [6.599, 7.604, 16.043], [4.355, 0.427, 14.509], [7.306, 0.832, 17.882], [1.767, 8.682, 14.409], [0.455, 5.366, 17.776], [9.011, 4.208, 15.642], [4.956, 8.303, 15.871], [1.388, 7.097, 12.749], [8.525, 2.606, 15.135], [6.366, 2.293, 18.171], [7.793, 9.945, 12.752], [4.04, 1.585, 13.157], [6.415, 9.805, 17.915], [1.258, 9.698, 17.905], [-0.065, 10.104, 14.677], [3.126, 5.361, 13.522], [9.642, 1.99, 13.97], [5.074, 1.777, 15.489], [3.732, 9.534, 13.281], [7.228, 5.69, 14.598], [3.45, 4.121, 19.794], [8.238, 9.358, 14.961]]}, "run_times": ["melt and quench of 2 cells with the learned potential PET-MAD, 64 runs (166 atoms): 2,904 to 7,029 s each on 4 vCPUs (AMD EPYC, Intel Xeon).", "r²SCAN relaxation, 128 runs (166 atoms): 100 to 1,535 s each on 16 vCPUs (AMD EPYC, Intel Xeon).", "HSE06 single point, 4 runs (166 atoms): 404 to 807 s each on 16 vCPUs (AMD EPYC, Intel Xeon)."]}